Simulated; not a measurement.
{"material": "amorphous Ge₃₉Sb₂₈Se₂₀Te₁₃", "nominal_atomic_percent": {"Ge": 39.0, "Sb": 28.0, "Se": 20.0, "Te": 13.0}, "how_its_cells_were_made": "A learned potential (a NEP) cooled 6 melts of about 100 atoms (starting temperature 1200 K) at 0.7 K/ps, under 0.3 GPa, and another, PET-MAD, annealed them. VASP, in r²SCAN+rVV10 without spin, then relaxed each glass's atoms and volume at 0 K. The melts were cooled under a load, which was chosen to bring six trial glasses near their measured densities. So fast a quench leaves more disorder than a real glass has, and the composition may really crystallise or unmix.", "cell": "Number 5 of 6. One cell's values scatter about the glass's.", "atoms_in_the_cell": {"Ge": 39, "Sb": 28, "Se": 20, "Te": 13}, "structure": {"method": "A learned potential's quench, last relaxed in r²SCAN+rVV10 by our DFT code.", "cubic_cell_side_angstrom": 14.164, "positions_angstrom": {"Ge": [[8.71, 7.34, 5.41], [2.38, 8.79, 2.45], [11.72, 8.86, 7.42], [13.33, 1.64, 4.58], [12.06, 5.57, 5.46], [2.34, 0.81, 2.68], [1.18, 0.59, 11.04], [13.36, 11.96, 12.46], [3.88, 10.38, 5.5], [4.11, 12.77, 10.05], [1.0, 8.66, 7.07], [13.1, 7.46, 4.17], [9.5, 0.67, 12.22], [4.8, 0.97, 10.06], [13.88, 4.02, 4.94], [9.68, 5.12, 4.93], [10.49, 5.63, 9.43], [10.0, 11.2, 0.44], [4.2, 0.67, 6.28], [11.79, 8.39, 2.32], [0.53, 0.51, 1.04], [7.19, 11.56, 12.13], [13.51, 2.21, 8.56], [7.52, 13.68, 13.45], [1.32, 6.88, 3.61], [13.33, 9.34, 5.67], [11.26, 0.89, 5.89], [0.76, 10.32, 8.79], [12.13, 6.44, 7.75], [4.47, 9.53, 14.03], [3.34, 8.31, 6.73], [5.33, 5.89, 4.0], [9.98, 0.16, 2.4], [3.07, 6.33, 5.27], [12.68, 8.45, 10.98], [9.63, 9.41, 6.36], [4.35, 8.24, 9.08], [4.4, 3.31, 7.39], [0.36, 6.55, 8.14]], "Sb": [[5.71, 2.77, 11.88], [11.39, 2.82, 12.33], [0.95, 6.84, 10.77], [5.24, 0.87, 13.98], [0.72, 4.55, 2.44], [9.7, 11.4, 4.5], [13.4, 11.94, 5.23], [9.37, 5.04, 2.28], [12.38, 10.55, 9.35], [7.02, 12.23, 7.19], [11.01, 12.58, 6.83], [6.42, 10.87, 4.66], [1.63, 4.58, 6.79], [9.19, 3.63, 10.78], [8.36, 3.65, 6.73], [11.88, 11.05, 2.52], [6.73, 2.43, 1.75], [3.05, 4.01, 11.56], [2.35, 9.37, 10.67], [2.04, 11.14, 3.74], [11.96, 6.92, 0.1], [3.6, 5.38, 14.13], [6.77, 7.61, 11.47], [4.0, 12.34, 7.38], [9.39, 11.18, 10.65], [3.88, 12.82, 2.24], [8.75, 5.75, 12.72], [0.69, 6.68, 13.88]], "Se": [[13.18, 0.25, 10.17], [5.37, 10.88, 10.7], [9.37, 1.51, 4.55], [6.06, 1.32, 8.01], [5.99, 3.83, 5.47], [4.28, 7.44, 12.53], [9.2, 2.04, 0.88], [6.37, 7.73, 5.38], [1.46, 9.11, 0.25], [8.07, 12.62, 1.43], [0.57, 12.36, 0.5], [10.29, 7.6, 10.88], [1.38, 0.65, 4.87], [11.93, 4.84, 1.75], [12.45, 9.65, 13.07], [12.75, 1.37, 2.23], [11.15, 2.42, 7.74], [2.3, 12.71, 11.61], [2.54, 1.64, 9.32], [4.71, 8.42, 2.08]], "Te": [[9.23, 13.79, 9.74], [13.24, 4.06, 10.54], [7.92, 9.84, 8.4], [6.51, 4.95, 0.33], [5.79, 13.73, 4.17], [3.44, 3.22, 2.55], [7.31, 9.37, 13.66], [9.19, 7.94, 2.66], [4.6, 5.42, 9.44], [0.99, 12.6, 7.55], [0.82, 2.2, 13.19], [8.2, 6.16, 8.12], [11.31, 13.38, 13.64]]}}, "density": {"method": "The volume that VASP's r²SCAN+rVV10 gave after the learned potential's quench.", "known_error": "It was about 4% under the measured density in 32 chalcogenide glasses and films.", "g_per_cm3": 5.54}, "thermal_conductivity": {"method": "Calculated by the harmonic theory of Allen and Feldman, in r²SCAN+rVV10 without spin, by our plane-wave PAW DFT code. That relaxed the cell's atoms again at its volume, to 0.003 eV/Å, and found its force constants by perturbation theory, at 300 eV and Γ. They were interpolated to 4×4×4 wavevectors. The long-ranged forces of the Born charges are left out in this cell, where the filled and empty levels at that k-point, which may be a defect's, lie within 0.5 eV, and the levels there are smeared by 0.05 eV. A mode's diffusivity sums its couplings to the others by the heat flux, and we gave that sum's delta function a Gaussian's standard deviation of 0.37 meV, which is four spacings of the lower half of the modes. The modes have Bose–Einstein statistics, and the structure is frozen at every temperature. Anharmonicity, the long free paths of sound waves, any electrons' heat and a film's interfaces are left out.", "known_error": "It usually reads low, and it failed its check on changes. For about 35 chalcogenide glasses and films at room temperature, it gave a median of about 0.75 of the measured value, and 0.6 to 1.15 for eight in ten. Most bulk selenides read about 0.7, as did Ge₂Sb₂Te₅, the best-measured film, while one laboratory's films and two Te-rich glasses mostly read high. It followed the changes among bulk Ge–Ga–Se glasses, but among like tellurides it did worse than assuming none. Other temperatures are unchecked, and many such glasses soften or crystallise below 600 K.", "at_300_k_w_per_m_k": 0.181, "along_x_y_and_z_at_300_k_w_per_m_k": [0.194, 0.173, 0.176], "by_temperature_w_per_m_k": {"100 K": 0.167, "150 K": 0.175, "200 K": 0.178, "250 K": 0.18, "300 K": 0.181, "400 K": 0.182, "500 K": 0.182, "600 K": 0.183}}, "run_times": ["r²SCAN+rVV10 relaxation, perturbation theory and Allen–Feldman sums in our DFT code (100 atoms): 1,028 s on 16 vCPUs (AMD EPYC)."]}